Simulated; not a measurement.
{"formula": "Li6Gd2UN6", "space_group": "P-31m", "property": "band gap", "method": {"name": "HSE06, without phonons or spin–orbit coupling, but for the values that name the coupling", "program": "dft", "known_error": "In our three tests on gaps that end in an empty f level, HSE06 without spin–orbit coupling lay 0 to 1.1 eV above the measured optical gap."}, "notes": ["Whether the gap is direct is judged in the zone of the magnetic cell, which is twice as large as the crystal's primitive cell and folds its bands.", "That is with the moments along c, and is only an estimate, since a magnet's band edges may be other states in the two methods.", "The remaining notes are on the crystal's structure and ground state.", "In our tests against measurement, r²SCAN bound U₂N₃ too strongly, by 0.12 to 0.15 eV per atom, though it had UN's formation energy right.", "r²SCAN can choose the wrong magnetic order, or give one to a crystal that really has none."], "caution": "The crystal's structure or ground state is in some doubt; see the notes after the results.", "values": {"band_gap_eV": 2.42, "gap_type": "indirect", "least_direct_gap_eV": 2.56, "band_gap_with_spin_orbit_eV": 2.3}, "structure": {"cell": {"a": 6.059, "c": 5.453}, "sites": [["Li", "6k", 0.3248, 0, 0.3949], ["Gd", "2c", "1/3", "2/3", 0], ["U", "1a", 0, 0, 0], ["N", "6k", 0.3065, 0, 0.7737]], "relaxed_in": "r²SCAN", "starting_structure": "a calculated one, made by putting other elements into a structure from the Materials Project or the Crystallography Open Database and relaxing it with the learned potential PET-OMat"}, "ground_state": {"method": "r²SCAN", "program": "dft", "energy_above_hull_meV_per_atom": 0, "band_gap_eV": 1.33, "band_gap_with_spin_orbit_eV": 1.21, "magnetic_order": "antiferromagnetic", "kind_of_order_is_decided_in_this_method": false}, "notes_on_the_results": {"notes": ["The gap with spin–orbit coupling is HSE06's, less the 0.12 eV that the coupling takes from the gap in r²SCAN on this structure.", "The remaining notes are on the crystal's structure and ground state.", "The magnetic order is undecided, since the lowest states are too close to rank with confidence.", "The gap depends on the order: in r²SCAN and on the same k-points, another state, with a net moment of 14.0 μB per formula unit, has a gap that is 0.13 eV narrower."]}, "run_times": {"this_property": ["HSE06 single point (30 atoms, 32 k-points, spin-polarised): 3.3 min on 16 vCPUs (Intel Xeon)."]}}